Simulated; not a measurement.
{"formula": "KMgScS3", "space_group": "P2_1/m", "property": "band gap", "method": {"name": "HSE06, without phonons or spin–orbit coupling, but for the values that name the coupling", "program": "dft", "known_error": "In our tests on 150 semiconductors to which it gave 1 to 4 eV, HSE06 missed the measured gap by 0.3 eV on average, and was up to about 1 eV too narrow in ionic ones."}, "structure": {"cell": {"a": 8.344, "b": 3.911, "c": 9.393, "beta": 108.13}, "sites": [["K", "2e", 0.2176, 0.25, 0.2366], ["Mg", "2e", 0.09, 0.25, 0.6151], ["Sc", "2e", 0.6667, 0.25, 0.1246], ["S", "2e", 0.1223, 0.25, 0.8736], ["S", "2e", 0.5284, 0.25, 0.8487], ["S", "2e", 0.7883, 0.25, 0.4558]], "relaxed_in": "r²SCAN+rVV10", "starting_structure": "a calculated one from the Open Quantum Materials Database"}, "values": {"band_gap_eV": 3.26, "gap_type": "direct", "valence_top_at": "Γ", "conduction_bottom_at": "Γ", "least_direct_gap_eV": 3.26, "band_gap_with_spin_orbit_eV": 3.26}, "ground_state": {"method": "r²SCAN+rVV10", "program": "dft", "energy_above_hull_meV_per_atom": 108, "band_gap_eV": 2.53, "magnetic_order": "none"}, "notes_on_the_results": {"notes": ["Spin–orbit coupling doesn't change the gap in r²SCAN on this structure, and so is taken not to change HSE06's."]}, "run_times": {"this_property": ["HSE06 single point with band energies (12 atoms, 48 k-points, bands at 4 k-points): 20 s on 16 vCPUs (Intel Xeon).", "r²SCAN single point, 2 runs (12 atoms): 13 s (36 k-points) and 25 s (144 k-points) on 4 vCPUs (Intel Xeon).", "r²SCAN single point with band energies (12 atoms, 36 k-points, bands at 88 k-points): 7 s on 16 vCPUs (Intel Xeon).", "r²SCAN single point with band energies (12 atoms, 36 k-points, bands at 12 k-points): 13 s on 4 vCPUs (Intel Xeon).", "r²SCAN+SOC single point with band energies (12 atoms, 36 k-points, with a search for the band edges over many further k-points): 7 s on 16 vCPUs (AMD EPYC).", "Together these used 12 vCPU-minutes.", "Of these, the runs added for a study of the band edges with spin–orbit coupling (methods run: r²SCAN, r²SCAN+SOC) used 7.1 vCPU-minutes.", "A calculation may also rest on runs that weren't added for it."]}}